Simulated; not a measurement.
{"formula": "C10H11N3O4", "space_group": "P-1", "property": "band gap", "method": {"name": "HSE06, without phonons or spin–orbit coupling, but for the values that name the coupling", "program": "dft", "known_error": ""}, "notes": ["HSE06's band edges were sought on its k-mesh, at points where the ground state's bands lie at or near their edges, and where its own levels pointed to a narrower gap. So a place that symmetry doesn't fix is usually taken from those bands, and is only rough.", "Coordinates of k are in the reciprocal axes of the conventional cell."], "structure": {"cell": {"a": 4.796, "b": 8.549, "c": 12.202, "alpha": 86.45, "beta": 82.05, "gamma": 82.39}, "sites": [["C", "2i", 0.0542, 0.4734, 0.2525], ["C", "2i", 0.0557, 0.665, 0.5631], ["C", "2i", 0.066, 0.4313, 0.8415], ["C", "2i", 0.1221, 0.0064, 0.1451], ["C", "2i", 0.1317, 0.8936, 0.8343], ["C", "2i", 0.1668, 0.5465, 0.6481], ["C", "2i", 0.1981, 0.8957, 0.2269], ["C", "2i", 0.2054, 0.023, 0.6553], ["C", "2i", 0.2379, 0.7778, 0.9198], ["C", "2i", 0.2999, 0.9096, 0.7326], ["H", "2i", 0.1492, 0.358, 0.2219], ["H", "2i", 0.1708, 0.2748, 0.0149], ["H", "2i", 0.1442, 0.7518, 0.4153], ["H", "2i", 0.2314, 0.5276, 0.2748], ["H", "2i", 0.2469, 0.4354, 0.6084], ["H", "2i", 0.2583, 0.013, 0.0669], ["H", "2i", 0.342, 0.6063, 0.0835], ["H", "2i", 0.3266, 0.0402, 0.5745], ["H", "2i", 0.3546, 0.5891, 0.6717], ["H", "2i", 0.3926, 0.8146, 0.2139], ["H", "2i", 0.5, 0.8357, 0.7126], ["O", "2i", 0.1657, 0.2461, 0.4201], ["O", "2i", 0.2266, 0.6649, 0.4685], ["O", "2i", 0.3221, 0.4006, 0.8485], ["O", "2i", 0.4946, 0.7438, 0.926], ["N", "2i", 0.0377, 0.8811, 0.3247], ["N", "2i", 0.041, 0.7163, 0.9927], ["N", "2i", 0.1296, 0.6176, 0.0776]], "relaxed_in": "r²SCAN+rVV10", "starting_structure": "a measured one from the Crystallography Open Database"}, "values": {"band_gap_eV": 3.91, "gap_type": "indirect", "valence_top_at": "near k = (0.14, 0, −0.42)", "conduction_bottom_at": "zone-boundary point k = (0.5, 0, 0)", "least_direct_gap_eV": 3.98, "least_direct_gap_at": "zone-boundary point k = (0.5, 0, 0)", "band_gap_with_spin_orbit_eV": 3.91}, "ground_state": {"method": "r²SCAN+rVV10", "program": "dft", "energy_above_hull_meV_per_atom": 210, "band_gap_eV": 2.99, "magnetic_order": "none"}, "notes_on_the_results": {"notes": ["Spin–orbit coupling doesn't change the gap in r²SCAN on this structure, and so is taken not to change HSE06's.", "The remaining notes are on the crystal's structure and ground state.", "Its volume ends 6% smaller than in the measured structure from which it began. The calculation leaves out thermal and zero-point expansion."]}, "run_times": {"this_property": ["HSE06 single point with band energies (56 atoms, 20 k-points, bands at 7 k-points): 30 s on 32 vCPUs (Intel Xeon).", "r²SCAN single point, 2 runs (56 atoms): 8 s (20 k-points) and 22 s (96 k-points) on 16 vCPUs (AMD EPYC).", "r²SCAN single point with band energies, 2 runs (56 atoms, 20 k-points): 10 s (bands at 32 k-points) and 18 s (bands at 87 k-points) on 16 vCPUs (AMD EPYC).", "r²SCAN+SOC single point with band energies (56 atoms, 20 k-points, with a search for the band edges over many further k-points): 25 s on 16 vCPUs (AMD EPYC).", "Together these used 38 vCPU-minutes.", "Of these, the runs added for a study of the band edges with spin–orbit coupling (methods run: r²SCAN, r²SCAN+SOC) used 22 vCPU-minutes.", "A calculation may also rest on runs that weren't added for it."]}}